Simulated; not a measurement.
{"formula": "Ba2AuAl", "space_group": "R3m", "property": "magnetic moments under pressure", "method": {"name": "r²SCAN+rVV10, from cells of slightly less and more volume with the shape and atoms relaxed, at 0 K", "program": "dft", "known_error": "In our tests of r²SCAN on three strongly magnetic metals, the net moment's fall with pressure was within 12% of the measured one in two of them, but three times too small in YFe₂, and in 29 crystals whose d ln m/d ln V was 1 or more, another meta-GGA found no magnetic order in half, and typically differed by a factor of two in the rest."}, "notes": ["Its molecules, chains or layers are only weakly bound to one another, so the modulus, and any slope per GPa, is rough.", "The values leave out spin–orbit coupling."], "caution": "Some of these results are doubtful; see the notes after them.", "structure": {"cell": {"a": 4.592, "c": 26.294}, "sites": [["Ba", "3a", 0, 0, 0], ["Ba", "3a", 0, 0, 0.1687], ["Au", "3a", 0, 0, 0.4176], ["Al", "3a", 0, 0, 0.7513]], "relaxed_in": "r²SCAN+rVV10", "starting_structure": "a calculated one from the Alexandria database"}, "values": {"log_moment_slope_with_log_volume": -2.71, "hydrostatic_bulk_modulus_GPa": 13.5}, "ground_state": {"method": "r²SCAN+rVV10", "program": "dft", "energy_above_hull_meV_per_atom": 53, "magnetic_order": "ferromagnetic", "kind_of_order_is_decided_in_this_method": false}, "notes_on_the_results": {"notes": ["With 2% less and more volume (steps of 0.02 in ln V), and the shape and atoms relaxed, in the same magnetic order, the pressure changes by +0.28 and −0.27 GPa, which is a bulk modulus of 13.5 GPa. Each 1% of volume changes a by 0.21% and c by 0.58%.", "The integral of the spin density's size, which is 0.27 μB per atom, changes by +6.00% when squeezed and by −4.85% when stretched, so d ln m/d ln V is −2.71. The net moment changes by +0.060 and −0.050 μB per formula unit.", "Its elastic constants didn't settle whether the structure is mechanically stable, and these results are for it with its symmetry kept.", "The remaining notes are on the crystal's structure and ground state.", "The magnetic order is undecided, since no order with opposed spins was tried. DFT often gives a metal weak moments that the real one lacks, so this one's may not be real."]}, "run_times": {"this_property": ["r²SCAN+rVV10 relaxation in a fixed cell, 5 runs (4 atoms, 1,350 k-points, spin-polarised): from 26 s (1 step) to 65 s (4 steps) on 16 vCPUs (AMD EPYC), summing to 3.7 min."]}}